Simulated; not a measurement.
{"formula": "In2SnTeO8", "space_group": "Cmmm", "property": "infrared spectrum", "method": {"name": "r²SCAN, from the harmonic vibrations at Γ and the Born charges", "program": "dft", "known_error": "In our tests of r²SCAN on 200 measured infrared and Raman lines of 41 crystals, half of the frequencies were within 1.6% and nine in ten within 7%, soft ones worst, but no intensity was compared with a measurement."}, "notes": ["By symmetry, the optical modes are 5Ag + 3B1g + 4B2g + 3B3g, seen in Raman spectra alone; 6B1u + 6B2u + 5B3u, seen in infrared spectra alone; and Au, seen in neither.", "Only a few kinds of bond are examined in naming a mode's motion, so it may also stretch others.", "The lines are at their harmonic, transverse frequencies. Stability away from Γ wasn't calculated. Intensities are areas, averaged over directions and for a mole of the formula as it's written. A relative one has the largest as 100, and is null where symmetry forbids the line. Brackets give the direction of the field that is absorbed. Only the main shares of the kinetic energy are given.", "The values leave out spin–orbit coupling.", "The remaining notes are on the crystal's structure and ground state.", "The gap of an oxide of Zn, Cd, In or tetravalent Sn in r²SCAN is often half the real one."], "structure": {"cell": {"a": 6.654, "b": 6.955, "c": 6.425}, "sites": [["In", "4k", 0, 0, 0.2501], ["Sn", "2b", 0.5, 0, 0], ["Te", "2c", 0.5, 0, 0.5], ["O", "4g", 0.2028, 0, 0], ["O", "4h", 0.2121, 0, 0.5], ["O", "8n", 0, 0.3172, 0.2696]], "relaxed_in": "r²SCAN", "starting_structure": "a calculated one from the Alexandria database"}, "values": {"infrared_active_lines": 17, "strongest_line_cm-1": 438, "its_intensity_km_per_mol": 2691, "total_intensity_km_per_mol": 8520, "highest_polar_longitudinal_frequency_cm-1": 798, "lines": [{"frequency_cm-1": 96, "symmetry": "B1g", "relative_intensity": null, "raman_active": true, "kinetic_energy": "O 100%"}, {"frequency_cm-1": 110, "symmetry": "B2g", "relative_intensity": null, "raman_active": true, "kinetic_energy": "In 90%"}, {"frequency_cm-1": 128, "symmetry": "B2u (∥ b)", "relative_intensity": 2, "raman_active": false, "kinetic_energy": "Sn 65%, Te 27%"}, {"frequency_cm-1": 131, "symmetry": "B3g", "relative_intensity": null, "raman_active": true, "kinetic_energy": "In 99%"}, {"frequency_cm-1": 142, "symmetry": "B1u (∥ c)", "relative_intensity": 0, "raman_active": false, "kinetic_energy": "In 46%, Sn 32%, Te 16%"}, {"frequency_cm-1": 182, "symmetry": "B2u (∥ b)", "relative_intensity": 23, "raman_active": false, "kinetic_energy": "O 56%, In 39%"}, {"frequency_cm-1": 200, "symmetry": "B3u (∥ a)", "relative_intensity": 8, "raman_active": false, "kinetic_energy": "Te 34%, O 29%, Sn 22%"}, {"frequency_cm-1": 206, "symmetry": "B2u (∥ b)", "relative_intensity": 0, "raman_active": false, "kinetic_energy": "O 73%"}, {"frequency_cm-1": 229, "symmetry": "B3u (∥ a)", "relative_intensity": 11, "raman_active": false, "kinetic_energy": "Sn 39%, In 36%, O 21%"}, {"frequency_cm-1": 234, "symmetry": "B1g", "relative_intensity": null, "raman_active": true, "kinetic_energy": "O 100%"}, {"frequency_cm-1": 263, "symmetry": "Ag", "relative_intensity": null, "raman_active": true, "kinetic_energy": "In 97%"}, {"frequency_cm-1": 278, "symmetry": "B2u (∥ b)", "relative_intensity": 4, "raman_active": false, "kinetic_energy": "O 59%, Te 28%"}, {"frequency_cm-1": 282, "symmetry": "B2g", "relative_intensity": null, "raman_active": true, "kinetic_energy": "O 95%"}, {"frequency_cm-1": 290, "symmetry": "B1u (∥ c)", "relative_intensity": 11, "raman_active": false, "kinetic_energy": "Sn 47%, Te 37%"}, {"frequency_cm-1": 293, "symmetry": "Au", "relative_intensity": null, "raman_active": false, "kinetic_energy": "O 100%"}, {"frequency_cm-1": 352, "symmetry": "B3u (∥ a)", "relative_intensity": 17, "raman_active": false, "kinetic_energy": "O 46%, Te 34%"}, {"frequency_cm-1": 378, "symmetry": "B1g", "relative_intensity": null, "raman_active": true, "kinetic_energy": "O 100%"}, {"frequency_cm-1": 400, "symmetry": "B3g", "relative_intensity": null, "raman_active": true, "kinetic_energy": "O 99%", "motion": "stretches Sn–O"}, {"frequency_cm-1": 438, "symmetry": "B1u (∥ c)", "relative_intensity": 100, "raman_active": false, "kinetic_energy": "O 74%, Te 18%"}, {"frequency_cm-1": 450, "symmetry": "B2g", "relative_intensity": null, "raman_active": true, "kinetic_energy": "O 100%"}, {"frequency_cm-1": 481, "symmetry": "B2u (∥ b)", "relative_intensity": 11, "raman_active": false, "kinetic_energy": "O 96%", "motion": "stretches Sn–O"}, {"frequency_cm-1": 524, "symmetry": "B1u (∥ c)", "relative_intensity": 0, "raman_active": false, "kinetic_energy": "O 94%"}, {"frequency_cm-1": 549, "symmetry": "B2g", "relative_intensity": null, "raman_active": true, "kinetic_energy": "O 96%"}, {"frequency_cm-1": 558, "symmetry": "B3g", "relative_intensity": null, "raman_active": true, "kinetic_energy": "O 100%", "motion": "stretches Te–O"}, {"frequency_cm-1": 560, "symmetry": "Ag", "relative_intensity": null, "raman_active": true, "kinetic_energy": "O 99%", "motion": "stretches Sn–O"}, {"frequency_cm-1": 587, "symmetry": "B2u (∥ b)", "relative_intensity": 42, "raman_active": false, "kinetic_energy": "O 88%", "motion": "stretches Te–O"}, {"frequency_cm-1": 590, "symmetry": "B1u (∥ c)", "relative_intensity": 0, "raman_active": false, "kinetic_energy": "O 95%"}, {"frequency_cm-1": 634, "symmetry": "Ag", "relative_intensity": null, "raman_active": true, "kinetic_energy": "O 100%", "motion": "stretches Te–O"}, {"frequency_cm-1": 637, "symmetry": "B3u (∥ a)", "relative_intensity": 7, "raman_active": false, "kinetic_energy": "O 92%", "motion": "stretches Te–O"}, {"frequency_cm-1": 662, "symmetry": "B3u (∥ a)", "relative_intensity": 73, "raman_active": false, "kinetic_energy": "O 91%", "motion": "stretches Sn–O"}, {"frequency_cm-1": 673, "symmetry": "B1u (∥ c)", "relative_intensity": 5, "raman_active": false, "kinetic_energy": "O 96%", "motion": "stretches Te–O"}, {"frequency_cm-1": 727, "symmetry": "Ag", "relative_intensity": null, "raman_active": true, "kinetic_energy": "O 98%", "motion": "stretches Sn–O"}, {"frequency_cm-1": 759, "symmetry": "Ag", "relative_intensity": null, "raman_active": true, "kinetic_energy": "O 100%", "motion": "stretches Te–O"}]}, "ground_state": {"method": "r²SCAN", "program": "dft", "energy_above_hull_meV_per_atom": 49, "magnetic_order": "none"}, "notes_on_the_results": {"notes": ["The Born charges, as means over directions and each element's atoms, are 3.58 for In, 4.16 for Sn, 5.14 for Te and −2.06 for O. A line's dipole needn't follow from the mean Born charges, since their principal values run from 2.94 to 5.26 for Sn and from −3.14 to −1.21 for O."]}, "run_times": {"this_property": ["r²SCAN DFPT Γ-point phonons, permittivity and Born charges with their ground state (12 atoms, 150 k-points, further k-points of its own for the field's response): 2.3 min on 16 vCPUs (Intel Xeon)."]}}